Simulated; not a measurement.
{"formula": "Na2Ge3P3", "space_group": "C2/m", "property": "point defect", "of": {"defect": "C on P's site", "site": ["P", "4i", 0.373, 0, 0.4373]}, "method": {"name": "HSE06 supercell at one k-point, with the atoms held where r²SCAN left them after a search in PBEsol, and corrected for its size", "program": "VASP 6.6.1, with our DFT code for the band gap and the permittivities, our DFT code for the step to the valence-band top, and pydefect 0.10.1 for the correction", "known_error": "Only two deep acceptors' levels were checked, which were 0.06 and 0.13 eV deeper than measured. Any check of this hybrid's levels against measurement, here or in the notes, used r²SCAN's step from the supercell's highest filled level to the valence-band top. None was repeated with the hybrid's own step, which is used here. That step is calculated in our DFT code, and is taken to be the same in VASP."}, "notes": ["Only the nearest neighbours are listed, so longer bonds may be left out.", "The remaining notes are on the crystal's structure and ground state.", "The gap in r²SCAN is typically 20 to 30% too narrow, by our tests."], "caution": "Some of these results are doubtful; see the notes after them.", "values": {"host_band_gap_eV": 1.73, "stable_charges": [0, -1], "transition_levels": [{"charges": "0/-1", "above_valence_band_eV": null, "below_conduction_band_eV": null}]}, "structure": {"cell": {"a": 17.614, "b": 3.615, "c": 11.374, "beta": 93.06}, "sites": [["Na", "4i", 0.1531, 0, 0.0345], ["Na", "4i", 0.1674, 0, 0.3608], ["Ge", "4i", 0.01, 0, 0.207], ["Ge", "4i", 0.0433, 0, 0.5885], ["Ge", "4i", 0.3273, 0, 0.2376], ["P", "4i", 0.2522, 0, 0.804], ["P", "4i", 0.373, 0, 0.4373], ["P", "4i", 0.4356, 0, 0.1288]], "relaxed_in": "r²SCAN", "starting_structure": "a calculated one from the Open Quantum Materials Database"}, "ground_state": {"method": "r²SCAN", "program": "our DFT code", "energy_above_hull_meV_per_atom": 0, "magnetic_order": "none"}, "notes_on_the_results": {"notes": ["Charges from +1 to −1 were calculated, in a supercell of 48 atoms whose images lie 10.3 Å apart. There, at one mean-value k-point, away from Γ, VASP relaxed ten defect structures with PBEsol, and then, with r²SCAN, the best at each charge that the defect held. A relaxation stops, often at its first step in the second functional, once it is predicted to gain under 4 meV more in the first or 8 meV in the second, and that gain is counted. One that runs out of steps may have up to 50 meV left. The size correction (after Kumagai and Oba) uses a static permittivity of 11.3 to 13.0 by axis. Of three sites it is on the one that is lowest at a charge of −1, by 0.03 and 0.63 eV in PBEsol. Its other charges were started only there, and on another site its levels may differ.", "VASP then ran HSE06 on three of the defect's structures and on the perfect cell, with the atoms held. Those are the states that were stable in r²SCAN or might become so, and the hybrid hasn't tested any other charge. The valence-band top is the perfect cell's highest level, moved by HSE06's own step from its k-point to the true top, and the gap of 1.7 eV is HSE06's by our DFT code. The step from the perfect cell's highest filled level to the valence-band top is 0.50 eV, by two HSE06 runs in our DFT code on r²SCAN's structures: the perfect supercell at its one k-point, and the crystal's own cell on a k-mesh. Having only one k-point shifts that level, usually downwards through the exact exchange, and counting the step from it cancels that error.", "A carrier that is widely spread in r²SCAN isn't shown to be localised in the hybrid. In so small a cell its exchange with itself and the size correction then make its level too deep, so that isn't settled. In our tests such acceptors came out 0.15 to 0.35 eV deeper than measured.", "As the Fermi level rises through the gap, the defect's charge goes from 0 to −1. (0/−1) isn't settled, and came out 0.11 eV above the valence-band top and 1.61 eV below the conduction-band bottom. No positive state was found to be stable in the gap (though the crossing (+1/0) lies only 0.24 eV inside the valence band).", "Counting from the valence-band top, the study from r²SCAN's energies, in the same gap, has (0/−1) not settled.", "At a charge of −1, it has 3 Ge at 2.02 Å, where P had 3 Ge at 2.36 Å. At a charge of 0, with one unpaired electron and 56% of the atoms' spin on one C and two Ge, it has 3 Ge at 2.01 Å, where P had 3 Ge at 2.36 Å, and lies 0.3 Å off the site.", "At a charge of 0 the structure wasn't relaxed in the hybrid, and may spread the hole too far in so polar a crystal, so its level may be deeper."]}, "run_times": {"this_property": ["Our DFT code, r²SCAN single point (16 atoms, 48 k-points): 19 s on 4 vCPUs (Intel Xeon).", "Our DFT code, HSE06 single point with band energies (16 atoms, 60 k-points, bands at 6 k-points): 2.5 min on 32 vCPUs (Intel Xeon).", "Our DFT code, r²SCAN single point with band energies (16 atoms, 60 k-points, bands at 4 k-points): 24 s on 4 vCPUs (Intel Xeon).", "Our DFT code, r²SCAN DFPT Γ-point phonons, permittivity and Born charges with their ground state (16 atoms, 60 k-points, further k-points of its own for the field's response): 80 s on 16 vCPUs (AMD EPYC).", "pydefect, finite-size charge corrections, 41 runs: 2 to 3 s each on 4 vCPUs (AMD EPYC), summing to 96 s.", "Our DFT code, HSE06 single point of the perfect supercell for the step to the valence-band top (48 atoms, 1 k-point): 19 s on 16 vCPUs (Intel Xeon).", "Our DFT code, HSE06 single point with band edges for the step to the valence-band top (16 atoms, 63 k-points): 34 s on 16 vCPUs (Intel Xeon).", "Its runs, timed or not, include those on the perfect crystal, and the semilocal search for the defect's structures."]}}